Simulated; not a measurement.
{"formula": "Hf2(PO4)2(SO4)", "space_group": "Cc", "property": "band gap under pressure", "method": {"name": "r²SCAN, from cells of slightly less and more volume with the shape and atoms relaxed, at 0 K", "program": "dft", "known_error": "In our tests of r²SCAN on nine mostly stiff crystals without moments, the gap's dE/d ln V was on average 1.0 eV from the measured one and its dE/dP 7 meV per GPa, though a soft crystal's error per GPa can be many times that."}, "notes": ["The slopes leave out spin–orbit coupling, which can change them.", "The remaining notes are on the crystal's structure and ground state.", "The gap in r²SCAN is typically 20 to 30% too narrow, by our tests."], "caution": "Some of these results are doubtful; see the notes after them.", "structure": {"cell": {"a": 15.363, "b": 8.843, "c": 9.178, "beta": 124.27}, "sites": [["Hf", "4a", 0, 0.2397, 0], ["Hf", "4a", 0.2163, 0.2516, 0.6455], ["P", "4a", 0.1081, 0.0335, 0.8229], ["P", "4a", 0.2479, 0.3921, 0.3245], ["S", "4a", 0.4642, 0.1054, 0.8215], ["O", "4a", 0.0383, 0.1346, 0.8528], ["O", "4a", 0.0341, 0.0641, 0.1603], ["O", "4a", 0.0578, 0.3263, 0.4772], ["O", "4a", 0.1481, 0.3238, 0.1642], ["O", "4a", 0.1771, 0.0674, 0.483], ["O", "4a", 0.1761, 0.1324, 0.7888], ["O", "4a", 0.2485, 0.3671, 0.49], ["O", "4a", 0.2497, 0.4378, 0.7953], ["O", "4a", 0.3451, 0.3168, 0.3492], ["O", "4a", 0.3718, 0.1765, 0.804], ["O", "4a", 0.4614, 0.0576, 0.3474], ["O", "4a", 0.4623, 0.1299, 0.6622]], "relaxed_in": "r²SCAN", "starting_structure": "a calculated one from the Materials Project"}, "values": {"gap_slope_with_pressure_meV_per_GPa": null, "gap_slope_with_log_volume_eV": null, "least_direct_gap_slope_with_log_volume_eV": null, "hydrostatic_bulk_modulus_GPa": null}, "ground_state": {"method": "r²SCAN", "program": "dft", "energy_above_hull_meV_per_atom": 0, "band_gap_eV": 5.66, "band_gap_with_spin_orbit_eV": 5.59, "magnetic_order": "none"}, "notes_on_the_results": {"notes": ["Under pressure the structure rearranges, with atoms moving by up to 0.13 Å, so the numbers that follow may be far off, and don't count as results. With 2% less and more volume (steps of 0.02 in ln V), and the shape and atoms relaxed, the pressure changes by +1.01 and −1.60 GPa, which is a bulk modulus of 65.2 GPa. Each 1% of volume changes a by −0.04%, b by −0.01% and c by 0.60%, and the angles too. The r²SCAN gap changes by +34 meV when squeezed and by −51 meV when stretched. Those make no single slope. The squeezed side alone gives a dE/d ln V of −1.72 eV and the stretched side −2.57, and neither counts as a result. The least direct gap changes by +40 meV when squeezed and by −57 meV when stretched. Those make no single slope. The squeezed side alone gives a dE/d ln V of −1.98 eV and the stretched side −2.86, and neither counts as a result."]}, "run_times": {"this_property": ["r²SCAN relaxation in a fixed cell, 7 runs (34 atoms, 72 k-points): from 44 s (1 step) to 3.0 min (7 steps) on 16 vCPUs, summing to 12 min.", "r²SCAN single point with band energies, 3 runs (34 atoms, 3×3×3 k-mesh): from 31 s (bands at 36 k-points) to 62 s (bands at 37 k-points) on 16 vCPUs, summing to 2.3 min.", "Together these used 3.8 vCPU-hours."]}}